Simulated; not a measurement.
{"formula": "MgRuSbO6", "space_group": "P4_2nm", "property": "band gap", "method": {"name": "HSE06, without phonons or spin–orbit coupling", "program": "dft", "known_error": "In our one test on a magnet of a 4d or 5d metal HSE06's gap was about 2 eV wider than the measured one, and in 44 magnetic insulators of 3d metals it missed by 0.7 eV on average."}, "notes": ["Whether the gap is direct is judged in the zone of the magnetic cell, which is twice as large as the crystal's primitive cell and folds its bands.", "Spin–orbit coupling, which is left out, may change this gap.", "The remaining notes are on the crystal's structure and ground state.", "The magnetic orders were compared without spin–orbit coupling, which is strong on Ru, and can change which is lowest.", "r²SCAN can choose the wrong magnetic order, or give one to a crystal that really has none."], "structure": {"cell": {"a": 4.647, "c": 9.152}, "sites": [["Mg", "2a", 0, 0, 0], ["Ru", "2a", 0, 0, 0.3308], ["Sb", "2a", 0, 0, 0.6684], ["O", "4c", 0.1878, 0.1878, 0.4971], ["O", "4c", 0.1969, 0.1969, 0.1738], ["O", "4c", 0.2012, 0.2012, 0.8288]], "relaxed_in": "r²SCAN", "starting_structure": "a calculated one from the Alexandria database"}, "values": {"band_gap_eV": 1.9, "gap_type": "direct", "least_direct_gap_eV": 1.9, "band_gap_with_spin_orbit_eV": null}, "ground_state": {"method": "r²SCAN", "program": "dft", "energy_above_hull_meV_per_atom": 40, "band_gap_eV": 0.61, "band_gap_with_spin_orbit_eV": 0.6, "magnetic_order": "antiferromagnetic"}, "notes_on_the_results": {"notes": ["HSE06 with spin–orbit coupling isn't set up here for magnets. The change that the coupling makes in r²SCAN would leave a gap of 1.89 eV, but what it does to this partly filled shell there needn't hold in HSE06."]}, "run_times": {"this_property": ["HSE06 single point with band energies (36 atoms, 32 k-points, bands at 3 k-points, spin-polarised): 99 s on 32 vCPUs (AMD EPYC)."]}}